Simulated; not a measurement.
{"formula": "Pb4ZrSb3O13", "space_group": "R3m", "property": "optical response and colour of a metal", "method": {"name": "r²SCAN", "program": "dft", "known_error": "In our tests on 21 metals, its reflectance near 633 nm missed the measured one by 4 percentage points in the median, but by 19 to 28 in copper, TiN and AuAl₂, and in an earlier test by 38 in VN."}, "notes": ["The spectrum is that of independent particles, without local fields or spin–orbit coupling. The free electrons' damping isn't calculated, but taken as 0.1 eV. The transitions between bands are smeared by 0.1 eV, and their lifetimes, which would smooth peaks and dips, are left out.", "A reflectance is a flat surface's at normal incidence, and the colour is that of its mirror reflection in daylight. They and ε are means over polarisations. The film is free-standing and has that mean ε, and the sunlight is AM1.5G. The sphere is far smaller than the wavelength, and a value for a range is a mean over photon energy.", "The lowest plasmon is taken as the first energy at which ε₁ rises through zero with an ε₂ under 2, or under 5 if that zero is sharp. The strongest peak of energy loss can lie far higher."], "structure": {"cell": {"a": 7.532, "c": 18.566}, "sites": [["Pb", "3a", 0, 0, 0], ["Pb", "9b", 0.1657, 0.8343, 0.8354], ["Zr", "3a", 0, 0, 0.5017], ["Sb", "9b", 0.1665, 0.8335, 0.3353], ["O", "3a", 0, 0, 0.1256], ["O", "9b", 0.1302, 0.8698, 0.6896], ["O", "9b", 0.1333, 0.8667, 0.4393], ["O", "9b", 0.1987, 0.8013, 0.2309], ["O", "9b", 0.2042, 0.7958, 0.9818]], "relaxed_in": "r²SCAN", "starting_structure": "a guess, made by putting other elements into another crystal's structure, and relaxing or resizing it with learned potentials"}, "values": {"unscreened_plasma_energy_of_free_electrons_eV": 2.33, "polarisation_of_plasmon_and_onset": "none, as they are those of the mean ε", "lowest_plasmon_eV": 1.0, "interband_onset_eV": null, "width_of_clear_window_above_plasmon_eV": 2.48, "reflectance_percent": {"450 nm": 15, "550 nm": 13, "633 nm": 12, "650 nm": 11}, "permittivity_at_633_nm": {"ε1": 4.1, "ε2": 0.63}, "interband_ε2": {"0.5 eV": 0.16, "0.75 eV": 0.0, "1 eV": 0.01, "1.25 eV": 0.34, "1.5 eV": 0.64, "2 eV": 0.57, "3 eV": 0.2, "5 eV": 4.1}, "colour_CIELAB": {"L*": 42, "a*": -1, "b*": -5, "C*": 5}, "sunlight_absorbed_by_an_opaque_piece_percent": 80, "daylight_through_a_10_nm_film_percent": 91, "width_of_hyperbolic_range_eV": 0.0, "absorption_of_a_small_sphere_in_water_um2_per_um3": {"400 to 700 nm": 1.8, "700 to 1350 nm": 3.1}, "mean_interband_ε2_from_800_to_2500_nm": 0.2}, "ground_state": {"method": "r²SCAN", "program": "dft", "energy_above_hull_meV_per_atom": 17, "magnetic_order": "none"}, "notes_on_the_results": {"notes": ["With the transitions between bands, the lowest plasmon lies at 1.00 eV, where the mean ε₁ rises through zero and ε₂, with the free electrons' part, is 0.54. By axis, the lowest plasmons are: 0.99 eV across c and 1.01 eV along c.", "Up to 8 eV, the mean ε₂ of the transitions between bands has local peaks of 0.64 at 1.6 eV and 7.0 at 5.8 eV. It is already over 1 at 0.3 eV, the lowest energy that is looked at, so no onset is given. But it falls under 1 higher up. Counting only energies below 5 eV, it stays there longest from 0.41 eV, and that stretch ends at 3.48 eV. It stays under 1 from the plasmon up to 3.48 eV, which is a clear window of 2.48 eV.", "Between 0.5 and 5 eV, a small sphere of it in water absorbs with its most prominent peak at 0.80 eV, where its cross-section for each volume is 77 μm² per μm³ and ε is −3.5 + 1.0i for the polarisation that absorbs most. The sphere's plasmon needs ε₁ near −3.5 and a small ε₂.", "The remaining notes are on the crystal's structure and ground state.", "The ground state's Fermi level lies about 1.3 eV above a gap of about 2.1 eV, with 1 electron between them for every 21 atoms."]}, "run_times": {"this_property": ["r²SCAN single point with independent-particle optics (21 atoms, 6×6×6 k-mesh, 195 bands, k·p interpolation between the k-points): 40 s on 16 vCPUs (Intel Xeon)."]}}